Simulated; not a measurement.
{"formula": "Hf4Co5Zn", "space_group": "P4/mmm", "property": "plasma frequency and Fermi velocity", "method": {"name": "r²SCAN", "program": "The DFT code and BoltzTraP2 26.3.1", "known_error": "In our tests on 28 metals, its plasma frequencies missed the measured ones by 13% in the median and were mostly too high, most of all in the magnets Fe and FeSn, at 1.7 and 2.6 times the measured."}, "notes": ["BoltzTraP2 interpolated the bands from 344 irreducible k-points. The sums over the Fermi surface are at 300 K, without spin–orbit coupling. The plasma frequency is Drude's, unscreened. All electrons are taken to have one mean free path λ, which isn't calculated. Correlations that make electrons heavier are left out.", "These are the figures of the magnetic order that is given, and can change much with that order.", "The remaining notes are on the crystal's structure and ground state.", "r²SCAN puts the magnetic metals Cr, Fe and Co too low in energy beside many of their compounds, so one that has been made can seem unstable, most of all where that element is among its competing phases.", "r²SCAN can give a metal moments that are too large, or that the real one lacks, and can choose the wrong order."], "caution": "The crystal's structure or ground state is in some doubt; see the notes after the results.", "structure": {"cell": {"a": 3.147, "c": 15.213}, "sites": [["Hf", "2g", 0, 0, 0.1049], ["Hf", "2g", 0, 0, 0.3142], ["Co", "1c", 0.5, 0.5, 0], ["Co", "2h", 0.5, 0.5, 0.2094], ["Co", "2h", 0.5, 0.5, 0.4129], ["Zn", "1b", 0, 0, 0.5]], "relaxed_in": "r²SCAN", "starting_structure": "a calculated one from the Alexandria database"}, "values": {"plasma_frequency_eV": 3.16, "rms_fermi_velocity_1e5_m_per_s": 3.36, "resistivity_times_mean_free_path_1e-16_ohm_m2": 19.0, "lowest_plasma_frequency_eV": 1.65, "highest_plasma_frequency_eV": 3.69, "resistivity_times_mean_free_path_along_best_axis_1e-16_ohm_m2": 14.4, "resistivity_times_mean_free_path_along_worst_axis_1e-16_ohm_m2": 51.4, "spin_polarisation_of_current_percent": 45}, "ground_state": {"method": "r²SCAN", "program": "dft", "energy_above_hull_meV_per_atom": 17, "magnetic_order": "ferrimagnetic", "kind_of_order_is_decided_in_this_method": false}, "notes_on_the_results": {"notes": ["The plasma frequency is 3.69 eV in the ab plane and 1.65 along c, with a root mean square of 3.16.", "The resistivity times λ is 14.4 × 10⁻¹⁶ Ω m² in the ab plane and 51.4 along c, with a harmonic mean of 19.0.", "The mean plasma frequency is 2.69 eV for the majority spin and 1.66 eV for the minority spin, which add in squares. In these sums the two spins have 0.39 and 0.12 states per eV and atom, with root-mean-square velocities of 3.27 and 3.63 × 10⁵ m/s. With one relaxation time, the current's spin polarisation is 45%, in favour of the majority spin.", "The remaining notes are on the crystal's structure and ground state.", "The magnetic order is undecided, since the lowest states are too close to rank with confidence."]}, "run_times": {"this_property": ["r²SCAN single point with band energies, 5 runs (10 atoms, 576 k-points, spin-polarised): from 45 s to 2.0 min (both of those: bands at 320 k-points) on 16 vCPUs, summing to 5.9 min.", "BoltzTraP2, band interpolation and Boltzmann transport, 3 runs (10 atoms): from 6 s (10 bands, 63 irreducible k-points) to 7 s (11 bands, 344 irreducible k-points) on 4 vCPUs (AMD EPYC), summing to 19 s.", "Together these used 96 vCPU-minutes."]}}